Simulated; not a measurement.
{"formula": "Ca4SnP", "space_group": "P4/mmm", "property": "plasma frequency and Fermi velocity", "method": {"name": "r²SCAN", "program": "The DFT code and BoltzTraP2 26.3.1", "known_error": "In our tests on 28 metals, its plasma frequencies missed the measured ones by 13% in the median and were mostly too high, most of all in the magnets Fe and FeSn, at 1.7 and 2.6 times the measured."}, "notes": ["BoltzTraP2 interpolated the bands from 112 irreducible k-points. The sums over the Fermi surface are at 300 K, without spin–orbit coupling. The plasma frequency is Drude's, unscreened. All electrons are taken to have one mean free path λ, which isn't calculated. Correlations that make electrons heavier are left out.", "These are the figures of the magnetic order that is given, and can change much with that order."], "caution": "Some of these results are doubtful; see the notes after them.", "structure": {"cell": {"a": 5.07, "c": 7.211}, "sites": [["Ca", "4i", 0, 0.5, 0.2652], ["Sn", "1a", 0, 0, 0], ["P", "1d", 0.5, 0.5, 0.5]], "relaxed_in": "r²SCAN", "starting_structure": "a calculated one from the Alexandria database"}, "values": {"plasma_frequency_eV": 1.25, "rms_fermi_velocity_1e5_m_per_s": 3.08, "resistivity_times_mean_free_path_1e-16_ohm_m2": 102, "lowest_plasma_frequency_eV": 1.24, "highest_plasma_frequency_eV": 1.27, "resistivity_times_mean_free_path_along_best_axis_1e-16_ohm_m2": 96.7, "resistivity_times_mean_free_path_along_worst_axis_1e-16_ohm_m2": 105}, "ground_state": {"method": "r²SCAN", "program": "dft", "energy_above_hull_meV_per_atom": null, "magnetic_order": "antiferromagnetic"}, "notes_on_the_results": {"notes": ["The plasma frequency is 1.24 eV in the ab plane and 1.27 along c, with a root mean square of 1.25. On their own k-mesh, these sums have 0.20 states per eV and atom at the Fermi level.", "The resistivity times λ is 105 × 10⁻¹⁶ Ω m² in the ab plane and 96.7 along c, with a harmonic mean of 102.", "In this method it has few carriers, whose number rests on a slight overlap of the bands, so these figures are only rough.", "The remaining notes are on the crystal's structure and ground state.", "The spin density's absolute value adds up to 0.50 μB per formula unit, and the moments within atomic spheres, without their signs, to 0.04. Before it's relaxed, this state lies 5.4 meV per atom below the one without spin, and 4.9 on a finer k-mesh. DFT often gives a metal weak moments that the real one lacks, so this one's may not be real.", "The energy above the hull has no value, since the competing phases weren't searched for spins that no one atom holds, which could lower them too. The crystal's state without spin lies at least 64 meV per atom above the hull, by our list of measured and predicted phases in the same method, and perhaps much more."]}, "run_times": {"this_property": ["r²SCAN single point with band energies, 2 runs (12 atoms, 256 k-points, spin-polarised): 1.8 min (bands at 48 k-points) and 1.8 min (bands at 112 k-points) on 4 vCPUs (Intel Xeon).", "r²SCAN single point with band energies (12 atoms, 256 k-points, bands at 320 k-points, spin-polarised): 54 s on 16 vCPUs (Intel Xeon).", "BoltzTraP2, band interpolation and Boltzmann transport, 2 runs (12 atoms, 8 bands): 2 s (48 irreducible k-points) and 3 s (112 irreducible k-points) on 4 vCPUs (Intel Xeon).", "Together these used 29 vCPU-minutes."]}}